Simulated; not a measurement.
{"formula": "Rb2UBr4Cl2", "space_group": "C2/m", "property": "effective masses", "method": {"name": "r²SCAN+U without spin–orbit coupling or phonons, as the bare bands' conductivity masses, averaged over each edge's carriers at 300 K", "program": "The DFT code and BoltzTraP2 26.3.1"}, "notes": ["A carrier's mass is the harmonic mean over directions.", "The distance to the next band is the least at one k-point, among the states within 0.1 eV of the edge.", "A density-of-states mass is that of one band with both spins which would hold as many carriers.", "The moments are held in their order, which a real crystal may have lost at 300 K. Another order, even of nearly the same energy, can halve or double a heavy mass.", "Values are capped at 50 mₑ. A heavier mass is only rough, and the interpolation's noise can make it far too light.", "These masses can depend strongly on the U, and with the same U two codes differed by a quarter in one of our tests. Real carriers in such a crystal may hop as small polarons, which are left out.", "In reality an actinide's 5f bands are much changed by spin–orbit coupling and by correlation, which are left out, so the figures for any edge that is made of them are only a rough guide.", "Coordinates of k are in the reciprocal axes of the conventional cell.", "The remaining notes are on the crystal's structure and ground state.", "The ground state's moments on uranium are the spins alone, without the orbital moments that spin–orbit coupling brings. The real moments on uranium, and their order, may be quite different, or they may vanish.", "In our tests on UO₂, CeO₂ and CeF₃, the gap in r²SCAN+U was about 1 to 3 eV too narrow (against the measured gaps in Chen and Kaltsoyannis, J. Phys. Chem. C 126, 11426, 2022; Lukens et al., Chemical Science, 2023; and Itoh et al., Journal of Luminescence, 2009).", "With spin–orbit coupling a gap in r²SCAN+U is usually too narrow, so it needn't be nearer the real one than the gap without.", "r²SCAN+U can choose the wrong magnetic order, or give one to a crystal that really has none."], "caution": "Some of these results are doubtful; see the notes after them.", "structure": {"cell": {"a": 12.86, "b": 7.789, "c": 6.35, "beta": 96.35}, "sites": [["Rb", "4i", 0.3398, 0, 0.7205], ["U", "2a", 0, 0, 0], ["Br", "8j", 0.0998, 0.2571, 0.7874], ["Cl", "4i", 0.1558, 0, 0.2967]], "relaxed_in": "r²SCAN+U (U = 1 eV on uranium)", "starting_structure": "a calculated one from the Alexandria database"}, "values": {"electron_mass_mₑ": 14, "electron_masses_by_direction_mₑ": {"at 2° from a": 9.2, "along b": 12, "at 2° from the normal to the ab plane": "over 50"}, "electron_density_of_states_mass_mₑ": 9.7, "effective_density_of_conduction_states_at_300_K_per_cm3": 7.6e+20, "conduction_bottom_at": "zone-boundary point k = (0.5, 0.5, 0)", "distance_to_the_next_conduction_band_of_its_spin_eV": 0.0, "distance_to_the_conduction_bottom_of_the_other_spin_eV": 0.93, "hole_mass_mₑ": 5.9, "hole_masses_by_direction_mₑ": {"along b": 3.5, "along a": 6.8, "normal to the ab plane": 13}, "hole_density_of_states_mass_mₑ": 3.0, "effective_density_of_valence_states_at_300_K_per_cm3": 1.3e+20, "valence_top_at": "zone-boundary point k = (0, 0, 0.5)", "distance_to_the_next_valence_band_of_its_spin_eV": 0.07, "distance_to_the_valence_top_of_the_other_spin_eV": 0.95}, "ground_state": {"method": "r²SCAN+U", "program": "dft", "energy_above_hull_meV_per_atom": 6, "magnetic_order": "ferromagnetic", "kind_of_order_is_decided_in_this_method": false}, "notes_on_the_results": {"notes": ["Electrons, whose edge lies at the zone-boundary point k = (0.5, 0.5, 0): 9.16 mₑ at 2° from a, 11.5 along b and 62 at 2° from the normal to the ab plane, with a harmonic mean of 14.1. Their density-of-states mass, that of one band with both spins which would hold as many carriers as all their valleys do, is 9.70 mₑ. At the edge's own wavevector, the next band of its spin lies 0.11 eV higher. Among the states within 0.1 eV of the edge, that vertical distance falls to zero. The other spin's edge lies about 0.93 eV higher.", "HSE06 puts the conduction bottom at zone-boundary point k = (0, 0, 0.5), so the electrons' masses may differ from these.", "The gap of these bands, 1.73 eV, is well under HSE06's, 3.00, so their edges may be other states than the real ones, or have other shapes.", "The remaining notes are on the crystal's structure and ground state.", "The magnetic order is undecided, since the lowest states are too close to rank with confidence.", "The gap depends on the order: in r²SCAN+U and on the same k-points, another state, with opposed spins and no net moment, has a gap that is 0.10 eV wider."], "on_the_method": {"known_error": "We have no test on magnets or on bands as narrow as its electrons' and holes', whose masses depend strongly on the functional and the U, and whose real carriers often hop as small polarons."}}, "run_times": {"this_property": ["r²SCAN+U single point with band energies, 4 runs (9 atoms, 144 k-points, spin-polarised): from 52 s (bands at 57 k-points) to 1.9 min (bands at 320 k-points) on 16 vCPUs (Intel Xeon), summing to 5.6 min.", "BoltzTraP2, band interpolation and Boltzmann transport (9 atoms, 5 bands, 297 irreducible k-points): 3 s on 4 vCPUs (Intel Xeon).", "Together these used 89 vCPU-minutes."]}}